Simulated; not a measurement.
{"material": "amorphous InGaZnO₄", "defect": "Mg in place of Zn", "method": "These results are calculated by density functional theory, in the hybrid HSE06 unless a key names another functional. The film is modelled by 6 periodic cells, with no surface, which were chosen from 8 for a low energy and a wide gap. First the learned potential PET-MAD-S 1.6 quenched them from the melt at about 60 K/ps, with springs to keep hot anions from pairing. r²SCAN then aged each by keeping whichever of over 100 local disturbances lowered it, and r²SCAN+rVV10 relaxed it to zero stress. Plain r²SCAN then relaxed its atoms once more. Each site is a random Zn atom of a cell. The film only relaxes about the defect, and isn't melted or annealed with it, so an impurity that was there during growth may be bonded otherwise. Our plane-wave PAW DFT code relaxed each charge at fixed volume and spin, first in r²SCAN (500 eV) from distorted starts and from the neighbouring charges' structures, and then in HSE06 (450 eV) from the best of those, at the k-point (¼, ¼, ¼), with Γ too for the band edges. Spin–orbit coupling and zero-point motion are left out. Charged cells have Kumagai and Oba's correction, and vertical levels that of Gake et al., both in our own code, with the film's dielectric constants from perturbation theory in r²SCAN, at Γ in one to three of its cells.", "known_error": "In our tests, mostly on vacancies, H and main-group guests in oxides and nitrides, a site's thermodynamic level in HSE06 moved by 0.05 eV in VASP at the same structures (root mean square), by 0.2 in a cell four times as large, and by 0.2 with 60% more starts, which moved a mean of six sites by 0.1. Most hardly moved, and a few by 1 eV or more. Those starts moved HSE06's vertical levels by 0.4 eV, and formation energies in both HSE06 and r²SCAN by 0.2, apart from two sites in Si₃N₄. Where we compared them, HSE06's gaps of such cells lay from about 1.5 eV under measured ones (SiO₂ and AlN) to about 1 over (Nb₂O₅), so whether a level near an edge is in a real film's gap isn't settled.", "check_against_measurements": "In HSE06, eleven vertical levels in amorphous oxides were 0.9 eV from measured absorption, photoemission and detrapping energies (root mean square), which misses our bar of 0.6, though an absorption also has the attraction that these leave out. The error in a change was 1.2 eV, against 2.1 for predicting none. HSE06's thermodynamic levels in two silicate glasses failed against redox potentials in melts: under 80% of pairs were in order, and changes were worse than predicting none. A melt compensates each charge and these cells don't, and the errors follow the defect's charge, by about 1 eV for each unit.", "definitions": "A level is the Fermi level at which two relaxed charges are equal in energy, whatever barrier lies between them. A vertical level keeps the atoms of its first charge, and has no attraction between electron and hole. Each method's edges are its own highest filled and lowest empty levels of the same cell with nothing added. They can be tail states, and they and the film's own traps can lie on the miscoordinated atoms that a fast quench leaves. U is the level at which a charge gains an electron less that at which it loses one. It is given only at sites where every carrier is on or beside the defect, and the spin on the Mg changes in both steps with no bond between anions made or broken, so its mean needn't be the difference of the mean levels. A carrier counts as spread if under about half of it lies in a sphere of 15 atoms' volume. So small a cell can't hold a shallow, hydrogen-like state. A state with no unpaired electron is spin-restricted. Each method has its own state of each charge, which is the lowest that it found, except that one with a spread carrier has to be 0.7 eV lower to count, and one with a carrier trapped elsewhere 0.5 eV. Charges that weren't tried can be lower, as the film itself can trap further carriers. A bond is any contact within 0.45 Å of the covalent radii's sum that no third atom bridges at over 80°. Formation energies have the Fermi level at the method's own valence edge, and exchange atoms with hcp Mg and hcp Zn. They leave out what the glass itself gained, where undoing the defect shows a gain. If the Mg held all the change, its formal valence would be the charge plus 2. An atom's spin or share is that in its Voronoi cell.", "charges_tried": ["+1", "0", "−1"], "site": "4 of 6", "place_angstrom": [0.2, 3.35, 3.21], "bonds_of_the_Zn_that_was_there_in_r2scan": "O at 1.93, O at 1.98, O at 1.99, O at 2.08 Å", "the_host_cells_atoms_by_number_of_bonds_in_r2scan": {"Ga": {"4": 9, "5": 5, "6": 1}, "In": {"5": 5, "6": 10}, "O": {"3": 24, "4": 36}, "Zn": {"4": 11, "5": 4}}, "structure_before_relaxing_made_from_the_r2scan_host": {"lattice_angstrom": [[10.903, -0.011, -0.027], [-0.012, 10.698, -0.102], [-0.027, -0.1, 10.955]], "positions_angstrom": {"Ga1": [5.69, 5.49, 4.15], "Ga2": [9.83, 1.01, 4.79], "Ga3": [9.52, 4.23, 11.1], "Ga4": [4.11, -0.54, 3.29], "Ga5": [3.78, 9.61, 0.17], "Ga6": [2.34, 6.7, 9.95], "Ga7": [9.78, 8.36, 5.24], "Ga8": [8.16, 7.44, -0.08], "Ga9": [10.02, 4.22, 5.88], "Ga10": [1.46, 1.82, 6.13], "Ga11": [1.55, 4.39, 7.52], "Ga12": [-0.01, 6.71, 0.47], "Ga13": [7.14, 2.9, 5.71], "Ga14": [5.01, 8.21, 5.47], "Ga15": [5.27, 1.11, 8.09], "In16": [8.59, 1.51, 8.51], "In17": [2.72, 9.09, 8.07], "In18": [6.26, 4.55, 12.26], "In19": [7.21, 10.22, 10.59], "In20": [3.75, 6.66, 1.92], "In21": [1.58, 0.93, 1.96], "In22": [7.14, 10.53, 5.3], "In23": [9.68, 1.56, 0.81], "In24": [7.26, 4.57, 8.95], "In25": [11.16, 9.44, 10.3], "In26": [0.88, 8.36, 2.6], "In27": [9.12, 5.59, 3.28], "In28": [4.13, 5.8, 7.1], "In29": [4.2, 4.17, -1.23], "In30": [3.87, 2.98, 3.33], "O31": [9.85, 7.59, 10.16], "O32": [3.21, 2.49, 10.66], "O33": [10.76, 5.06, 7.33], "O34": [8.02, 0.63, 1.49], "O35": [9.54, 3.87, 1.92], "O36": [7.96, 1.67, 4.49], "O37": [6.08, 3.6, 10.45], "O38": [9.01, 0.54, 6.68], "O39": [3.69, 0.23, 8.37], "O40": [5.23, 7.38, 3.78], "O41": [9.3, 10.7, 9.89], "O42": [10.69, 9.85, 1.39], "O43": [1.63, 2.57, 7.81], "O44": [3.7, 7.79, 6.78], "O45": [4.45, 4.93, 2.85], "O46": [3.91, 9.66, 4.97], "O47": [2.21, 10.51, 0.02], "O48": [7.72, 8.63, 1.25], "O49": [5.56, 3.63, 4.93], "O50": [2.52, 4.99, 6.0], "O51": [9.61, 8.48, 7.1], "O52": [2.04, 9.99, 3.12], "O53": [8.32, 4.37, 5.25], "O54": [5.74, 2.71, 2.07], "O55": [2.07, 6.73, 3.03], "O56": [0.3, 5.04, -0.19], "O57": [-0.04, 4.95, 4.36], "O58": [3.71, 8.11, 9.82], "O59": [3.05, 5.4, 11.16], "O60": [10.59, 1.43, 3.07], "O61": [8.25, 6.23, 7.98], "O62": [0.65, 8.06, 4.85], "O63": [8.11, 5.48, 10.88], "O64": [6.79, 0.59, 8.94], "O65": [1.24, 7.59, 8.7], "O66": [5.65, 6.68, 0.85], "O67": [0.68, 2.01, 0.3], "O68": [3.73, 1.06, 2.41], "O69": [1.96, 3.17, 2.44], "O70": [5.79, 6.15, 5.9], "O71": [6.55, 8.85, 6.33], "O72": [7.79, 3.18, 7.49], "O73": [5.41, 5.67, 8.77], "O74": [10.7, 2.55, 5.58], "O75": [2.7, 5.26, 8.66], "O76": [1.02, 10.36, 8.58], "O77": [4.71, 2.93, 8.02], "O78": [8.9, 2.84, 10.13], "O79": [7.13, 5.43, 2.98], "O80": [0.73, 0.15, 5.84], "O81": [7.06, 8.27, 9.62], "O82": [9.15, 9.87, 4.26], "O83": [2.93, 2.13, 5.09], "O84": [6.08, 10.27, 3.39], "O85": [8.66, 7.05, 4.75], "O86": [10.09, 7.01, 2.05], "O87": [5.94, 1.32, 6.31], "O88": [4.17, 8.82, 1.79], "O89": [1.47, 7.77, 0.44], "O90": [5.23, 10.69, 0.02], "Zn91": [7.69, 8.19, 7.76], "Zn92": [10.29, 6.86, 8.16], "Zn93": [1.55, 6.1, 4.72], "Zn94": [1.78, 3.77, 0.58], "Zn95": [10.51, 10.23, 7.29], "Zn96": [5.43, 7.18, 9.97], "Zn97": [4.33, 2.7, 6.2], "Zn98": [8.96, 9.74, 2.29], "Zn99": [1.98, 9.57, 5.04], "Zn100": [7.74, 6.07, 6.13], "Zn101": [6.83, 1.35, 2.84], "Zn102": [2.18, 1.23, 9.48], "Zn103": [4.72, 1.74, 0.7], "Zn104": [6.16, 8.3, 2.34], "Mg105": [0.2, 3.35, 3.21]}}, "gap_in_hse06_ev": 2.78, "gap_in_r2scan_ev": 1.63, "levels": [{"charges": "+1/0", "above_valence_edge_in_hse06_ev": 0.61, "below_conduction_edge_in_hse06_ev": 2.17, "above_valence_edge_in_r2scan_ev": -0.32, "notes_on_hse06": ["Here the spin changes on the atoms beside the Mg, and hardly on the Mg itself."]}, {"charges": "0/−1", "above_valence_edge_in_hse06_ev": null, "below_conduction_edge_in_hse06_ev": null, "notes_on_hse06": ["Here there is no value, as a carrier is spread over the cell at charge −1."]}], "vertical_levels": [{"from_charge": "+1", "to_charge": "0", "above_valence_edge_in_hse06_ev": 2.13, "below_conduction_edge_in_hse06_ev": 0.65}], "states_in_hse06": [{"charge": "+1", "unpaired_electrons": 1, "carriers": "on or beside the defect", "lowest_of_the_charges_tried_at_fermi_levels": "below 0.61 eV", "formation_energy_in_r2scan_ev": -2.26, "correction_included_in_hse06_ev": 0.09, "bonds_of_the_added_Mg": "O at 1.98, O at 2.01, O at 2.03, O at 2.03, O at 2.29 Å", "atoms_with_most_spin": [{"atom": "O69", "spin": 0.78, "from_the_added_atom_angstrom": 2.0, "bonds": "Zn at 2.01, Mg at 2.01, In at 2.26 Å"}, {"atom": "O67", "spin": 0.2, "from_the_added_atom_angstrom": 2.8, "bonds": "Zn at 2.03, In at 2.04, In at 2.10 Å"}], "other_minima": [{"uncorrected_energy_over_this_in_hse06_ev": 0.18, "unpaired_electrons": 1}], "unpaired_electrons_tried_in_either_method": [1], "starts": {"HSE06": 4, "r²SCAN": 14}, "largest_force_ev_per_angstrom": 0.05, "relaxed_positions_of_atoms_that_moved_over_0.15_angstrom": {"In21": [1.46, 0.67, 2.0], "O52": [2.07, 9.83, 3.12], "O67": [0.73, 2.18, 0.74], "O68": [3.57, 1.08, 2.44], "O69": [1.91, 3.5, 2.5], "O74": [10.76, 2.61, 5.41], "Zn102": [2.34, 1.23, 9.3], "Mg105": [0.07, 3.28, 3.26]}}, {"charge": "0", "unpaired_electrons": 0, "lowest_of_the_charges_tried_at_fermi_levels": "above 0.61 eV", "formation_energy_in_r2scan_ev": -2.59, "bonds_of_the_added_Mg": "O at 1.95, O at 2.00, O at 2.03, O at 2.04, O at 2.24 Å", "unpaired_electrons_tried_in_either_method": [0], "starts": {"HSE06": 2, "r²SCAN": 8}, "largest_force_ev_per_angstrom": 0.011, "relaxed_positions_of_atoms_that_moved_over_0.15_angstrom": {"O74": [10.77, 2.62, 5.37]}}, {"charge": "−1", "unpaired_electrons": 1, "carriers": "some spread over the cell", "bonds_of_the_added_Mg": "O at 1.95, O at 2.00, O at 2.03, O at 2.04, O at 2.23 Å", "atoms_with_most_spin": [{"atom": "In17", "spin": 0.05, "from_the_added_atom_angstrom": 7.4, "bonds": "O at 2.07, O at 2.08, O at 2.18, O at 2.20, O at 2.23 Å"}], "unpaired_electrons_tried_in_either_method": [1], "starts": {"HSE06": 2, "r²SCAN": 11}, "largest_force_ev_per_angstrom": 0.018, "relaxed_positions_of_atoms_that_moved_over_0.15_angstrom": {"O74": [10.77, 2.62, 5.36]}}]}